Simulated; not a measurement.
{"formula": "NdFeO3", "space_group": "Pnma", "property": "relaxed structure and ground state", "method": {"name": "rVV10", "program": "VASP 6.6.1", "in_general": "The crystal is relaxed with density functional theory in VASP, a plane-wave PAW code, using rVV10, a nonlocal van der Waals functional, with spin. DFT starts from a learned potential's guess (PET-MAD or PET-OMat) where that lies near the starting structure, and from the starting structure too where the guess goes far. A few collinear magnetic orders are tried wherever a moment survives, and the relaxation keeps the starting symmetry unless such an order lowers it. All this is at 0 K, for perfectly ordered crystals, without zero-point energy, spin–orbit coupling or a Hubbard U. VASP gives the energies, forces and stresses, and our own optimiser moves the atoms and the cell, with the stress corrected for the finite cutoff.", "caveats": ["Holding 4f in the core can leave false steps in formation energy against La and Lu, which keep it in the valence. We haven't measured them in rVV10. A frozen 4f shell overstates the lanthanides' contraction. In our r²SCAN tests against measured cells, insulators' volumes were typically 2% too large with Pr or Nd and 1 to 2% too small with Dy to Tm, against 0.5% too large with Y, La or Lu.", "This functional's exchange is a GGA's, which makes a magnetic insulator's gap far too narrow, or closes it. In our test rev-vdW-DF2 gave NiCl₂ 1.0 eV, where HSE06 gave 4.2.", "Our PAW files hold the 4f electrons of Nd in the core, as those of a trivalent ion, so its 4f moments and levels are left out unless a method treats that shell by name."]}, "notes": ["Nd is calculated as trivalent, with its 4f electrons held in the core, so their moment and levels are left out.", "Holding 4f in the core can leave false steps in formation energy against La and Lu, which keep it in the valence. We haven't measured them in rVV10. A frozen 4f shell overstates the lanthanides' contraction. In our r²SCAN tests against measured cells, insulators' volumes were typically 2% too large with Pr or Nd and 1 to 2% too small with Dy to Tm, against 0.5% too large with Y, La or Lu.", "This functional's exchange is a GGA's, which makes a magnetic insulator's gap far too narrow, or closes it. In our test rev-vdW-DF2 gave NiCl₂ 1.0 eV, where HSE06 gave 4.2."], "structure": {"cell": {"a": 5.716, "b": 7.821, "c": 5.486}, "sites": [["Nd", "4c", 0.058, 0.25, 0.4865], ["Fe", "4a", 0, 0, 0], ["O", "4c", 0.4745, 0.25, 0.59], ["O", "8d", 0.2027, 0.5474, 0.7031]], "relaxed_in": "rVV10", "starting_structure": "a measured one from the Crystallography Open Database", "before_relaxation": {"space_group": "Pnma", "cell": {"a": 5.589, "b": 7.762, "c": 5.449}, "sites": [["Nd", "4c", 0.0491, 0.25, 0.4891], ["Fe", "4a", 0, 0, 0], ["O", "4c", 0.476, 0.25, 0.5866], ["O", "8d", 0.2051, 0.5459, 0.7045]]}}, "values": {"volume_Å3_per_atom": 12.26, "density_g_per_cm3": 6.72, "formation_energy_eV_per_atom": -2.556, "band_gap_eV": 0.54, "least_direct_gap_eV": 0.54, "magnetic_order_without_4f_moments": "antiferromagnetic", "net_spin_moment_without_4f_moments_μB_per_formula_unit": 0.0, "largest_atomic_spin_moment_without_4f_moments_μB": 3.52}, "measured": ["Measured at 293 K: a = 5.589 Å, b = 7.762 Å and c = 5.449 Å (Streltsov and Ishizawa, Acta Crystallographica B, 1999; COD 2003124). The relaxed volume is 3.8% larger. In the measured cell, the relaxed fractional coordinates put every atom within 0.06 Å of its measured place."], "notes_on_the_results": {"notes": ["Relaxed NdFeO₃: space group Pnma, 20 atoms in the primitive cell, 12.26 Å³ per atom, 6.72 g/cm³", "Neighbours: Nd has 8 O at 2.37 to 2.74 Å [1 more O at 3.20 Å]. Fe has 6 O (2 at 2.02, 2 at 2.03 and 2 at 2.07 Å) [FeO₆ octahedron]. O1 has 2 Fe at 2.02 Å (150° apart) and 2 Nd at 2.37 and 2.45 Å. O2 has 2 Fe at 2.03 and 2.07 Å (150° apart) and 3 Nd (1 at 2.41, 1 at 2.61 and 1 at 2.74 Å). The shortest Nd–Fe distance is 3.20 Å, Nd–Nd 3.86 Å and Fe–Fe 3.91 Å.", "Formation energy: −2.556 eV per atom, from double hcp Nd (space group P6_3/mmc), ferromagnetic bcc Fe (space group Im-3m) and O₂ molecules.", "Magnetism: antiferromagnetic, with no net moment. Spins are opposed in all of the Fe–Fe pairs at 3.91 Å and in all at 3.96 Å. The spins form alternating (110) layers, 2.3 Å apart. The pairs that O bridges at over 140° are Fe–O–Fe at 3.91 Å (150°) and 3.96 Å (150°), all opposed. The moments within atomic spheres, whose radii are about 0.4 of each atom's shortest bond and so grow with it, are Fe ±3.52 μB. Nd's 4f moment is left out, since its 4f electrons are held in the core.", "This is the lowest state found from 30 collinear starts. On one structure close to the final one, rougher runs with fewer k-points give the states these energies in meV per Fe, by the share of Fe–Fe pairs that are opposed: this order (all at 3.91 Å and all at 3.96 Å), −173; none at 3.91 Å and all at 3.96 Å, −77; none at 3.91 Å and half at 3.96 Å, −26; half at 3.91 Å and half at 3.96 Å, −24; parallel, 0. With each relaxed and with the full k-points, this state lies 123 meV per Fe below parallel spins. The list leaves out further states, from −16.0 up. In the list, the states at −77, −26, −24 and 0 are metals.", "Band gap (rVV10): 0.54 eV, direct, at the zone-boundary point k = (0, 0.5, 0.5). Here k is in the reciprocal axes of the conventional cell."]}, "run_times": {"this_calculation": ["The learned potential PET-OMat, first guess at the structure, which DFT may not use (20 atoms): 13 s on 4 vCPUs (AMD EPYC).", "VASP, rVV10 single point, 38 runs: from 1.8 min (20 atoms, 24 k-points, spin-polarised, light settings) to 12 min (40 atoms, 32 k-points, spin-polarised, light settings) on 32 vCPUs, summing to 3.4 h.", "The learned potential PET-OMat, finite-difference Hessian to precondition DFT's relaxation, 5 runs: from 11 s (20 atoms) to 15 s (40 atoms) on 4 vCPUs (AMD EPYC), summing to 68 s.", "VASP, rVV10 relaxation, 5 runs (spin-polarised): from 11 min (20 atoms, 36 k-points, 6 steps) to 41 min (20 atoms, 96 k-points, 6 steps) on 32 vCPUs, summing to 2.3 h.", "VASP, rVV10 single point with band energies (20 atoms, 90 k-points, bands at 241 k-points, spin-polarised): 45 min on 32 vCPUs (AMD EPYC).", "Together these used 205 vCPU-hours."]}}